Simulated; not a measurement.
{"material": "amorphous SiO₂/largely crystalline HfO₂ with an oxide layer of In, at 10.9×10¹⁴ cations/cm²", "family": "thinner and thicker dipole layers between amorphous silica and largely crystalline hafnia", "design": {"dopant": "In", "codopant": null, "share": 50, "cations": 12}, "added_cations_1e14_per_cm2": {"In": 10.88}, "method": "Learned potentials made this structure. NEP89 quenched the two films, and PET-MAD relaxed them, and then, with every mass set to 25 u, melted the middle of the stack at 5000 K, held it at 3200 K for 4.5 ps, cooled it to 1400 K in 9 ps and then to 100 K, and relaxed it. r²SCAN at 500 eV (PAW, Γ point, dipole correction) then relaxed it for up to 12 steps, towards 0.12 eV/Å. Atoms tagged 0 stayed where the potentials put them, and those tagged 2 moved as one body. The undoped stacks' and crystalline oxides' values were calculated beforehand in the DFT code, with the same PAW files. A threshold shift is the vacuum step of a blank, which is the same stack with a layer of HfO₂, less this stack's. The blank's layer has as many cations as this one. What HSE06 adds to the blank is taken from a blank with eight. No cell was tested for whether bonds still join the silica to the hafnia.", "check_against_measurements": "At this dose the method failed its check. With La, Al and Y, mean shifts from the blank were 0.37 V off, where predicting no shift gives 0.29, though the three came out in the measured order. From the stack with no layer, which wasn't the check's zero, they were 0.20 V off. The measured values were interpolated or scaled from other doses, and the other elements and quantities are unchecked at this one. No measured shift was compared for In.", "limits": "There is no silicon channel, gate metal or fixed charge, and the layer was put at the interface by hand. The potentials have no explicit long-range electrostatics. PET-MAD's energies favour large dipoles more than r²SCAN's do, so it probably exaggerates differences between layers. The slab's free faces can set its gap. The melt's height is fixed by an assumed volume for each oxide, which the added thickness mostly repeats.", "note": "This is one small glass. Its step scatters from glass to glass by 0.6 to 1.2 V, depending on the layer, so only the mean of many is a prediction. A state's shares are as the DFT code divides it among the atoms, and another division would give other shares.", "zero_of_the_shifts": "The blank only adds HfO₂ to HfO₂, which should shift nothing, yet its vacuum step lies 0.41 ± 0.05 V from that of the stack with no layer, for an unknown cause. So the zero of these shifts is unsure by about that much, and those from the blank were mostly more negative than the measured ones. This layer's mean shift is negative from the blank and positive from the stack with no layer, so the calculation doesn't show which way it moves a threshold.", "threshold_shift_of_all_cells_V": {"mean": -0.212, "standard_error": 0.07, "cells": 126, "mean_from_the_stack_with_no_layer": 0.197}, "r2SCAN": {"vacuum_step_hafnia_less_silica_eV": -1.215, "slab_gap_eV": 2.404, "highest_filled_state_shares": {"Si": 0.01, "O": 0.96, "Hf": 0.0, "In": 0.02}, "lowest_empty_state_shares": {"Si": 0.02, "O": 0.55, "Hf": 0.02, "In": 0.41}, "threshold_shift_V": -0.538, "largest_force_left_eV_per_angstrom": 0.322, "dopants": {"In": {"effective_coordination_number": 4.53, "oxygen_bond_angstrom": 2.115, "share_of_its_oxygens_on_Si": 0.38, "share_of_its_oxygens_on_Hf": 0.47}}, "Si_O_Si_bridges": 42, "oxygens_on_one_Si": 12, "O_O_bonds": 0}, "structure_from_the_learned_potentials": {"cell_angstrom": [10.5, 10.5, 30.0], "elements": "Si O O O O O O O O O Si O Si O O Si Si Si O O O O Si O O O O O Si O O Si O O O Si Si O O O O O O O O Si O Si O O Si Si Si O Si Si Si Si O O Si O O Si O O O Si O O Si O O O Hf Hf Hf O O Hf Hf O O O O Hf O O O Hf O O Hf O O O Hf O O Hf Hf Hf O Hf O O O O Hf O Hf O O O Hf Hf O O O O Hf O Hf O Hf O O O O Hf O O O O O O O Hf O O O O Hf Hf In In O O In O In O O In O O O In O O In In In In O O O O In O O O In O", "tags": "101111111000101100001001001001001111110001001000101111111000110011000111211211111111222211121212121221211221222221112122212122121222112111211222111111111111111111111111111111", "positions_angstrom": [[6.712, 4.134, 11.13], [1.604, 3.578, 8.484], [9.172, 1.548, 9.476], [0.105, 3.403, 10.666], [7.169, 5.527, 11.819], [7.91, 9.884, 9.898], [8.65, 2.906, 16.665], [6.155, 4.548, 9.663], [5.268, 9.46, 10.422], [5.848, 6.997, 8.847], [1.526, 3.075, 6.951], [8.261, 9.441, 5.22], [9.384, 2.347, 10.863], [1.726, 1.472, 6.886], [9.506, 6.724, 11.98], [2.614, 6.633, 10.841], [8.939, 3.014, 5.866], [4.393, 4.19, 6.893], [9.164, 0.213, 7.343], [5.529, 4.785, 5.835], [4.699, 1.508, 9.981], [5.599, 0.946, 6.049], [9.341, 0.075, 5.726], [6.599, 0.189, 12.231], [7.541, 5.536, 7.405], [2.897, 3.779, 6.288], [3.611, 4.589, 15.692], [0.413, 10.182, 5.464], [8.28, 0.438, 8.664], [2.487, 7.027, 12.397], [4.138, 5.215, 8.126], [7.196, 8.347, 5.852], [1.634, 5.394, 10.452], [7.248, 8.153, 11.659], [0.277, 9.474, 10.209], [7.785, 1.736, 17.339], [1.625, 9.237, 9.367], [3.947, 4.219, 18.966], [1.435, 9.415, 7.704], [3.192, 10.084, 5.816], [8.231, 4.339, 5.163], [9.868, 1.45, 12.151], [5.116, 2.912, 7.589], [6.744, 0.899, 8.379], [8.309, 6.745, 9.66], [7.1, 5.345, 5.845], [7.702, 2.66, 6.89], [7.386, 6.855, 8.348], [2.742, 10.317, 9.897], [7.171, 6.848, 5.165], [1.563, 3.836, 10.087], [5.045, 5.702, 9.35], [5.435, 0.709, 13.269], [7.989, 3.144, 11.152], [4.318, 10.474, 9.591], [8.073, 6.796, 11.286], [6.767, 9.562, 11.035], [1.708, 10.411, 6.447], [7.702, 8.119, 7.382], [9.097, 1.572, 5.075], [8.461, 4.254, 15.712], [1.441, 4.075, 13.436], [4.488, 10.1, 8.045], [6.295, 1.896, 7.187], [2.277, 7.786, 9.741], [4.82, 9.99, 14.186], [5.653, 8.899, 5.87], [4.717, 10.113, 6.436], [10.487, 3.394, 6.377], [2.796, 3.073, 10.862], [4.218, 2.399, 11.242], [4.14, 6.077, 10.608], [4.734, 5.938, 24.925], [9.262, 4.305, 19.311], [5.214, 5.862, 19.682], [6.173, 9.442, 23.398], [2.224, 1.009, 17.138], [3.743, 2.441, 20.95], [0.693, 6.704, 14.462], [7.736, 0.763, 20.768], [2.555, 7.689, 20.791], [6.405, 4.193, 19.379], [6.404, 2.447, 21.214], [3.738, 5.899, 21.05], [2.293, 5.94, 24.874], [0.923, 2.441, 23.393], [9.985, 9.44, 24.925], [5.058, 0.691, 23.107], [1.202, 6.002, 21.352], [5.159, 2.441, 19.48], [6.472, 9.339, 21.256], [10.307, 7.691, 23.11], [5.24, 9.265, 19.449], [5.06, 7.69, 23.112], [6.402, 7.565, 19.331], [10.309, 4.191, 23.109], [10.412, 9.19, 19.258], [2.293, 2.441, 24.866], [1.179, 7.638, 19.336], [8.839, 4.189, 24.502], [6.176, 2.44, 23.403], [7.88, 4.121, 20.823], [9.985, 5.94, 24.925], [7.816, 7.682, 20.804], [1.181, 9.443, 21.18], [5.059, 4.189, 23.111], [2.334, 0.688, 22.911], [3.809, 1.701, 16.17], [0.924, 5.941, 23.399], [2.293, 9.444, 24.872], [3.587, 4.188, 24.499], [7.544, 2.443, 24.881], [7.587, 4.186, 22.918], [8.57, 1.339, 18.721], [2.598, 4.159, 20.822], [10.351, 5.928, 19.809], [7.586, 0.696, 22.918], [1.223, 2.432, 21.092], [7.586, 7.69, 22.917], [4.734, 9.44, 24.922], [3.587, 0.689, 24.497], [8.951, 2.361, 21.02], [6.173, 5.939, 23.401], [9.164, 7.477, 19.244], [3.588, 7.689, 24.5], [7.543, 9.444, 24.872], [3.886, 7.448, 19.039], [2.337, 4.192, 22.913], [0.976, 0.471, 19.021], [8.838, 7.69, 24.501], [9.987, 2.439, 24.922], [10.307, 0.69, 23.107], [3.674, 9.468, 20.706], [1.367, 4.601, 19.321], [4.734, 2.438, 24.925], [3.514, 1.046, 18.87], [6.171, 2.17, 17.414], [2.411, 0.717, 20.644], [7.544, 5.941, 24.874], [4.998, 9.305, 17.427], [6.436, 5.95, 21.287], [2.336, 7.69, 22.916], [0.924, 9.44, 23.397], [8.839, 0.69, 24.502], [2.617, 5.833, 14.224], [10.226, 5.334, 13.238], [1.283, 2.731, 17.626], [7.712, 0.386, 16.393], [9.595, 10.258, 15.571], [9.384, 9.274, 13.848], [10.4, 9.784, 12.181], [6.883, 4.509, 15.486], [6.134, 0.594, 19.464], [2.793, 9.275, 14.178], [5.384, 3.429, 11.772], [6.02, 1.702, 14.425], [9.163, 5.505, 16.471], [5.493, 0.287, 16.107], [8.938, 5.926, 21.247], [8.922, 9.599, 20.566], [10.39, 2.536, 19.27], [2.39, 4.453, 17.42], [10.448, 7.056, 16.32], [0.739, 2.131, 13.753], [1.816, 6.402, 17.041], [9.259, 3.87, 14.316], [4.144, 1.37, 12.505], [1.586, 0.072, 13.189], [3.318, 7.914, 17.008], [3.577, 7.541, 14.972], [0.601, 1.186, 15.607], [10.105, 8.952, 17.175], [5.253, 3.324, 15.601], [2.329, 9.633, 16.335]]}, "structure_after_r2SCAN": {"cell_angstrom": [10.5, 10.5, 30.0], "elements": "Si O O O O O O O O O Si O Si O O Si Si Si O O O O Si O O O O O Si O O Si O O O Si Si O O O O O O O O Si O Si O O Si Si Si O Si Si Si Si O O Si O O Si O O O Si O O Si O O O Hf Hf Hf O O Hf Hf O O O O Hf O O O Hf O O Hf O O O Hf O O Hf Hf Hf O Hf O O O O Hf O Hf O O O Hf Hf O O O O Hf O Hf O Hf O O O O Hf O O O O O O O Hf O O O O Hf Hf In In O O In O In O O In O O O In O O In In In In O O O O In O O O In O", "tags": "101111111000101100001001001001001111110001001000101111111000110011000111211211111111222211121212121221211221222221112122212122121222112111211222111111111111111111111111111111", "positions_angstrom": [[6.726, 4.094, 11.11], [1.604, 3.578, 8.484], [9.177, 1.542, 9.455], [0.096, 3.406, 10.683], [7.156, 5.494, 11.8], [7.918, 9.829, 9.839], [8.64, 2.628, 16.389], [6.155, 4.531, 9.652], [5.24, 9.399, 10.393], [5.848, 6.997, 8.847], [1.526, 3.075, 6.951], [8.261, 9.441, 5.22], [9.401, 2.292, 10.861], [1.726, 1.472, 6.886], [9.513, 6.67, 11.908], [2.617, 6.678, 10.737], [8.939, 3.014, 5.866], [4.393, 4.19, 6.893], [9.164, 0.213, 7.343], [5.529, 4.785, 5.835], [4.656, 1.469, 9.942], [5.599, 0.946, 6.049], [9.341, 0.075, 5.726], [6.597, 0.199, 12.074], [7.541, 5.536, 7.405], [2.897, 3.779, 6.288], [3.588, 4.124, 15.45], [0.413, 10.182, 5.464], [8.28, 0.438, 8.664], [2.433, 7.273, 12.203], [4.138, 5.215, 8.126], [7.196, 8.347, 5.852], [1.626, 5.394, 10.504], [7.229, 8.114, 11.609], [0.244, 9.291, 10.076], [7.792, 1.426, 17.036], [1.635, 9.155, 9.303], [3.883, 3.781, 18.643], [1.435, 9.415, 7.704], [3.192, 10.084, 5.816], [8.231, 4.339, 5.163], [9.938, 1.317, 12.052], [5.116, 2.912, 7.589], [6.744, 0.899, 8.379], [8.309, 6.707, 9.643], [7.1, 5.345, 5.845], [7.702, 2.66, 6.89], [7.386, 6.855, 8.348], [2.716, 10.229, 9.915], [7.171, 6.848, 5.165], [1.554, 3.843, 10.085], [5.051, 5.695, 9.348], [5.398, 0.593, 13.115], [8.011, 3.11, 11.149], [4.282, 10.426, 9.587], [8.062, 6.759, 11.262], [6.761, 9.513, 10.956], [1.708, 10.411, 6.447], [7.702, 8.119, 7.382], [9.097, 1.572, 5.075], [8.416, 4.129, 15.67], [1.381, 3.816, 13.369], [4.488, 10.1, 8.045], [6.295, 1.896, 7.187], [2.328, 7.694, 9.51], [4.814, 9.78, 13.895], [5.653, 8.899, 5.87], [4.717, 10.113, 6.436], [10.487, 3.394, 6.377], [2.792, 3.068, 10.836], [4.211, 2.377, 11.196], [4.13, 6.058, 10.606], [4.632, 5.52, 24.564], [9.2, 3.842, 19.005], [5.14, 5.468, 19.322], [6.07, 9.023, 23.037], [2.211, 0.546, 16.808], [3.645, 2.019, 20.589], [0.679, 6.509, 14.175], [7.683, 0.358, 20.443], [2.438, 7.248, 20.418], [6.335, 3.794, 19.055], [6.31, 2.03, 20.867], [3.643, 5.485, 20.68], [2.19, 5.522, 24.513], [0.82, 2.022, 23.032], [9.882, 9.022, 24.564], [4.956, 0.273, 22.746], [1.071, 5.602, 20.974], [5.103, 2.018, 19.159], [6.368, 8.938, 20.907], [10.204, 7.272, 22.749], [5.139, 8.913, 19.144], [4.957, 7.271, 22.75], [6.3, 7.185, 18.993], [10.206, 3.773, 22.748], [10.342, 8.802, 18.968], [2.19, 2.023, 24.505], [1.095, 7.224, 18.908], [8.736, 3.771, 24.141], [6.073, 2.022, 23.042], [7.797, 3.713, 20.486], [9.882, 5.522, 24.564], [7.716, 7.289, 20.446], [1.075, 8.991, 20.822], [4.956, 3.771, 22.75], [2.231, 0.27, 22.55], [3.804, 1.327, 15.968], [0.821, 5.523, 23.038], [2.19, 9.026, 24.51], [3.484, 3.77, 24.138], [7.441, 2.025, 24.52], [7.484, 3.768, 22.557], [8.578, 0.942, 18.389], [2.506, 3.748, 20.462], [10.221, 5.521, 19.394], [7.483, 0.277, 22.557], [1.139, 2.027, 20.733], [7.483, 7.272, 22.556], [4.631, 9.021, 24.561], [3.484, 0.27, 24.135], [8.862, 1.948, 20.721], [6.07, 5.521, 23.04], [9.071, 7.123, 18.902], [3.485, 7.27, 24.139], [7.44, 9.025, 24.51], [3.795, 7.075, 18.692], [2.234, 3.774, 22.551], [0.975, 0.026, 18.702], [8.735, 7.271, 24.14], [9.884, 2.021, 24.561], [10.204, 0.271, 22.746], [3.58, 9.018, 20.434], [1.308, 4.27, 18.948], [4.631, 2.019, 24.564], [3.544, 0.469, 18.584], [6.182, 1.828, 17.161], [2.366, 0.273, 20.312], [7.441, 5.523, 24.512], [5.037, 8.9, 17.094], [6.334, 5.548, 20.933], [2.233, 7.272, 22.555], [0.821, 9.022, 23.036], [8.736, 0.272, 24.14], [2.526, 5.488, 14.246], [10.178, 5.102, 13.014], [1.318, 2.254, 17.411], [7.71, 0.101, 16.069], [9.599, 10.024, 15.316], [9.286, 9.064, 13.614], [10.39, 9.505, 12.026], [6.82, 4.42, 15.71], [6.125, 0.187, 19.107], [2.89, 8.793, 13.716], [5.395, 3.376, 11.738], [6.02, 1.515, 14.289], [9.302, 5.221, 16.525], [5.488, -0.043, 15.868], [8.83, 5.528, 20.855], [8.84, 9.197, 20.273], [10.347, 2.101, 18.956], [2.332, 4.013, 17.124], [10.493, 6.811, 16.07], [1.071, 1.743, 13.451], [1.903, 5.983, 16.537], [8.97, 3.967, 14.156], [4.089, 1.342, 12.448], [1.662, -0.24, 12.906], [3.412, 7.535, 16.633], [3.753, 7.109, 14.631], [0.673, 0.873, 15.315], [10.079, 8.683, 16.883], [5.318, 3.067, 15.498], [2.329, 9.186, 15.925]]}, "run_times": ["melt and quench of 2 cells with the learned potential PET-MAD, 64 runs (174 atoms): 3,226 to 5,689 s each on 4 vCPUs (AMD EPYC, Intel Xeon).", "r²SCAN relaxation, 127 runs (174 atoms): 132 to 1,174 s each on 16 vCPUs (AMD EPYC, Intel Xeon).", "HSE06 single point, 4 runs (174 atoms): 539 to 1,012 s each on 16 vCPUs (AMD EPYC, Intel Xeon)."]}